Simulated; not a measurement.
{"formula": "NaPb2PuBr8", "space_group": "P-1", "property": "orbital make-up of the electronic states", "method": {"name": "r²SCAN+U (U = 1 eV on Pu), with Löwdin's projections of the states", "program": "dft", "known_error": "We haven't tested it with a U on an f shell, and without a U another choice of orbitals often changes a share by 10 to 60% of itself, and typically moves a centre by 0.1 eV, or by 0.3 for an early metal's d and 0.7 for a metal's p."}, "notes": ["The DFT code projects the states on free atoms' orbitals, made orthogonal by Löwdin's method, and our own script averages over energy, so counts and shares are approximate.", "A shell's centre is the mean energy of the middle 80% of its filled states, over all its element's atoms, and its marks are the means around their 10% and 90% points. Its count includes its share of the bonds, so a formally empty shell has one too.", "Energies are from the valence-band top, and states are counted down to −12 eV, or −17 for Pb 6s, Pb 6p, Pu 6d and Br 4p. A shell may have gaps between its marks, so its centre is a mean and needn't be a level. Weight in a distant band can pull a mark far out, and the centre too.", "The U lowers the filled states of the shell that it acts on and raises the empty ones, so these figures depend on its size.", "In reality the 5f states of Pu are much changed by spin–orbit coupling and by correlation, which are left out, so their figures are only a rough guide.", "The shares of the highest filled and the lowest empty state are means over any states that are degenerate with them. Those within 0.3 eV can differ, since a flatter band nearby can outweigh that state.", "The rest of the states lies in shells that aren't named, such as most elements' outer s, or in no orbital, as between the atoms. Most metals' empty p shells aren't projected on, so their neighbours' counts and shares take in part of that weight.", "The d shell of Pu is wide enough to take in part of the neighbours' states, so its weight in the filled states can be too high.", "These states are calculated without spin–orbit coupling, which would split Br 4p and Pb 6p.", "The remaining notes are on the crystal's structure and ground state.", "Without spin–orbit coupling, the gap in r²SCAN+U of a compound of Pb, Bi or Po can be far wider than the real one, as it is in PbTe and Bi₂Te₃.", "With spin–orbit coupling a gap in r²SCAN+U is usually too narrow, so it needn't be nearer the real one than the gap without.", "r²SCAN+U can choose the wrong magnetic order, or give one to a crystal that really has none."], "caution": "The crystal's structure or ground state is in some doubt; see the notes after the results.", "values": {"filled_shells": {"Pb 6s": {"electrons_per_atom": 2.0, "centre_eV": -6.7, "lower_mark_eV": -7.8, "upper_mark_eV": -0.9}, "Pb 6p": {"electrons_per_atom": 1.3, "centre_eV": null, "lower_mark_eV": null, "upper_mark_eV": -1.8}, "Pu 6d": {"electrons_per_atom": 1.8, "centre_eV": null, "lower_mark_eV": null, "upper_mark_eV": -1.5}, "Pu 5f": {"electrons_per_atom": 5.2, "centre_eV": -0.57, "lower_mark_eV": -1.9, "upper_mark_eV": 0.0}, "Br 4p": {"electrons_per_atom": 5.4, "centre_eV": -1.83, "lower_mark_eV": -3.0, "upper_mark_eV": -0.9}}, "shares_within_0.3_eV_of_the_valence_band_top_percent": {"Pu 5f": 81, "Br 4p": 17, "Pb 6s": 1, "the rest": 1}, "shares_within_0.3_eV_of_the_conduction_band_bottom_percent": {"Pu 5f": 91, "Br 4p": 6, "Pb 6p": 1, "the rest": 1}, "shares_of_the_highest_filled_state_percent": {"Pu 5f": 67, "Br 4p": 27, "Pb 6s": 4, "the rest": 1}, "shares_of_the_lowest_empty_state_percent": {"Pu 5f": 92, "Pb 6p": 3, "Br 4p": 3, "the rest": 2}, "other_spins_edge_below_the_valence_band_top_eV": 0.31, "other_spins_edge_above_the_conduction_band_bottom_eV": 1.37, "top_and_bottom_have_opposite_spins": false}, "structure": {"cell": {"a": 6.756, "b": 7.118, "c": 8.93, "alpha": 89.88, "beta": 90.15, "gamma": 89.51}, "sites": [["Na", "1a", 0, 0, 0], ["Pb", "2i", 0.5004, 0.5002, 0.2405], ["Pu", "1b", 0, 0, 0.5], ["Br", "2i", 0.2373, 0.8494, 0.2567], ["Br", "2i", 0.2366, 0.8514, 0.7434], ["Br", "2i", 0.2398, 0.3344, 0.4995], ["Br", "2i", 0.2567, 0.3415, 0.0001]], "relaxed_in": "r²SCAN+U (U = 1 eV on Pu)", "starting_structure": "a calculated one from the Alexandria database"}, "ground_state": {"method": "r²SCAN+U", "program": "dft", "energy_above_hull_meV_per_atom": 21, "magnetic_order": "ferromagnetic", "kind_of_order_is_decided_in_this_method": false}, "notes_on_the_results": {"notes": ["Part of Pb 6p lies far down, among the s bands, which pull its lower mark down to −13.9 eV, and can pull its centre too, which comes out at −3.84 eV, so neither is given as a value.", "Part of Pu 6d lies far down, among the s bands, which pull its lower mark down to −14.1 eV, and can pull its centre too, which comes out at −4.54 eV, so neither is given as a value.", "The remaining notes are on the crystal's structure and ground state.", "The crystal's structure is within 0.1 Å of space group P2/m.", "The ground state's moments on plutonium are the spins alone, without the orbital moments that spin–orbit coupling brings. The real moments on plutonium, and their order, may be quite different, or they may vanish.", "The magnetic order is undecided, since the lowest states are too close to rank with confidence.", "The electrons with a U may settle in several states, and this is the lowest that a search found in this cell."]}, "run_times": {"this_property": ["r²SCAN+U single point with density of states (12 atoms, 48 k-points, 448-point k-mesh for the density of states, spin-polarised): 2.9 min on 16 vCPUs (Intel Xeon)."]}}